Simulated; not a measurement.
{"formula": "Sc2Co2In", "space_group": "Cmmm", "property": "magnetic ground state among collinear orders", "method": {"name": "r²SCAN", "program": "dft", "known_error": "On metals of V to Ni other than oxides and halides in our tests, it told rightly whether a magnet has a net moment or is an antiferromagnet in 82 of 96, made strong magnets' net moments 14% too large on average, and gave moments to 13 of 22 that have no magnetic order. Its competing phases and elements may have used any of our builds. Put on one zero, their energies agreed within 0.13 meV per atom in nine of ten, but about one magnetic run in fifty ended in another state."}, "notes": ["The moments are spins alone, and a site's is that within a sphere whose radius is about 0.4 of its atom's shortest bond.", "The polarisation is averaged over about 0.1 eV.", "Moments that are too large can reverse the polarisation's sign, as they do in iron.", "r²SCAN puts the magnetic metals Cr, Fe and Co too low in energy beside many of their compounds, so one that has been made can seem unstable, most of all where that element is among its competing phases.", "In our tests r²SCAN made most magnetic metals' net moments too large, a few by over half. A weak moment can be several times too large, and even a large one may not be real."], "caution": "Some of these results are doubtful; see the notes after them.", "structure": {"cell": {"a": 3.659, "b": 14.052, "c": 3.428}, "sites": [["Sc", "4i", 0, 0.1373, 0], ["Co", "4j", 0, 0.3007, 0.5], ["In", "2c", 0.5, 0, 0.5]], "relaxed_in": "r²SCAN", "starting_structure": "a calculated one from the Alexandria database"}, "values": {"magnetic_order": "ferromagnetic", "kind_of_order_is_decided_in_this_method": true, "net_moment_μB_per_formula_unit": 1.82, "magnetisation_T": 0.24, "site_moments_μB": {"Sc": -0.2, "Co": 1.35}, "spin_polarisation_at_fermi_level_percent": 3, "list_of_orders": [{"order": "parallel spins", "energy_meV_per_magnetic_atom": 0}, {"order": "spins opposed in none of the Co–Co pairs at 2.32 Å, none at 3.42 Å and all at 5.61 Å", "energy_meV_per_magnetic_atom": 7.6}, {"order": "spins opposed in none of the Co–Co pairs at 2.32 Å, half at 3.42 Å and none at 5.61 Å", "energy_meV_per_magnetic_atom": 39}, {"order": "spins opposed in none of the Co–Co pairs at 2.32 Å, all at 3.42 Å and none at 5.61 Å", "energy_meV_per_magnetic_atom": 85}, {"order": "spins opposed in all of the Co–Co pairs at 2.32 Å, none at 3.42 Å and none at 5.61 Å", "energy_meV_per_magnetic_atom": 137}]}, "ground_state": {"method": "r²SCAN", "program": "dft", "energy_above_hull_meV_per_atom": 52}, "notes_on_the_results": {"notes": ["By their coarse meshes of k-points, the list's energies can be several meV off.", "This is the lowest state found from 14 collinear starts. The list's distances and energies, per Co, are from rougher runs with fewer k-points, on the structure relaxed from parallel spins. With the full k-points, and relaxed only where that promised a gain, the best other state lies 8.2 meV per Co higher. The list leaves out further states, from +91 up."]}}